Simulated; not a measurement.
{"formula": "AgGa2Al9", "space_group": "P4/mmm", "property": "electric field gradients and quadrupole couplings", "method": {"name": "r²SCAN", "program": "dft", "known_error": "In our tests on 74 crystals, 83 quadrupole couplings of various elements lay typically 10% from the measured ones, and within 25% four times in five, though small ones can be far off."}, "notes": ["The gradients are for atoms at rest. Vzz is the tensor's principal value of largest size. A coupling is the size of eQVzz/h, for the isotope's tabulated quadrupole moment Q (Stone, IAEA, INDC(NDS)-0833, 2021). A site's number counts its element's sites in the structure's order."], "caution": "Some of these results are doubtful; see the notes after them.", "structure": {"cell": {"a": 4.943, "c": 8.222}, "sites": [["Ag", "1a", 0, 0, 0], ["Ga", "2g", 0, 0, 0.3344], ["Al", "1c", 0.5, 0.5, 0], ["Al", "2e", 0, 0.5, 0.5], ["Al", "2h", 0.5, 0.5, 0.3338], ["Al", "4i", 0, 0.5, 0.1688]], "relaxed_in": "r²SCAN", "starting_structure": "a calculated one from the Alexandria database"}, "values": {"sites": {"Ag": {"Vzz_1e21_V_per_m2": -1.27, "asymmetry": 0.0}, "Ga": {"Vzz_1e21_V_per_m2": -1.09, "asymmetry": 0.0, "isotope": "69Ga", "quadrupole_coupling_size_MHz": 4.49, "highest_NQR_line_MHz": 2.25}, "Al1": {"Vzz_1e21_V_per_m2": -0.76, "asymmetry": 0.0, "Vzz_axis": "along c (towards a neighbouring Al)", "isotope": "27Al", "quadrupole_coupling_size_MHz": 2.71, "highest_NQR_line_MHz": 0.813}, "Al2": {"Vzz_1e21_V_per_m2": 1.27, "asymmetry": 0.89, "Vzz_axis": "at right angles to c", "isotope": "27Al", "quadrupole_coupling_size_MHz": 4.5, "highest_NQR_line_MHz": 1.21}, "Al3": {"Vzz_1e21_V_per_m2": -0.76, "asymmetry": 0.0, "Vzz_axis": "along c (towards a neighbouring Al)", "isotope": "27Al", "quadrupole_coupling_size_MHz": 2.71, "highest_NQR_line_MHz": 0.812}, "Al4": {"Vzz_1e21_V_per_m2": 1.41, "asymmetry": 0.5, "Vzz_axis": "at right angles to c", "isotope": "27Al", "quadrupole_coupling_size_MHz": 5.0, "highest_NQR_line_MHz": 1.43}}}, "ground_state": {"method": "r²SCAN", "program": "dft", "energy_above_hull_meV_per_atom": 134, "magnetic_order": "none"}, "notes_on_the_results": {"notes": ["At Al1, a coarser mesh of k-points changes the gradient by 14%.", "By Löwdin's projections, Al1's p orbital along the axis of Vzz holds 0.70 electrons, and the two across it 0.69 each on average; Al2's p orbital along the axis of Vzz holds 0.61 electrons, and the two across it 0.67 each on average; Al4's p orbital along the axis of Vzz holds 0.68 electrons, and the two across it 0.69 each on average. These counts move charge from anions to cations, so they compare only between sites with like neighbours, and to about 0.03 electron. In our tests an imbalance of under 0.2 electron followed the gradient poorly.", "At Ag and Ga, a coarser mesh of k-points may change the gradient by up to a quarter, or by 0.04 × 10²¹ V/m² where it is small.", "Where the asymmetry is near 1, Vzz's sign and axis say little."]}, "run_times": {"this_property": ["r²SCAN single point with electric field gradients (12 atoms, 968 k-points): 5 s on 16 vCPUs (AMD EPYC).", "r²SCAN single point with electric field gradients (12 atoms, 432 k-points): 11 s on 4 vCPUs (AMD EPYC).", "r²SCAN single point (12 atoms, 400 k-points): 13 s on 4 vCPUs (AMD EPYC).", "Together these used 2.9 vCPU-minutes."]}}